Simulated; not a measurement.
{"formula": "Ba2SmCu3O7", "space_group": "Pmmm", "property": "plasma frequency and Fermi velocity", "method": {"name": "r²SCAN", "program": "Our DFT code and BoltzTraP2 26.3.1", "known_error": "In our tests on 28 metals, its plasma frequencies missed the measured ones by 13% in the median and were mostly too high, most of all in the magnets Fe and FeSn, at 1.7 and 2.6 times the measured."}, "notes": ["BoltzTraP2 interpolated the bands from 282 irreducible k-points. The sums over the Fermi surface are at 300 K, without spin–orbit coupling. The plasma frequency is Drude's, unscreened. All electrons are taken to have one mean free path λ, which isn't calculated. Correlations that make electrons heavier are left out.", "These are the figures of the magnetic order that is given, and can change much with that order.", "The remaining notes are on the crystal's structure and ground state.", "Sm is calculated as trivalent, with its 4f electrons held in the core, so their moment and levels are left out. Its PAW file is pslibrary's, regenerated with an added f projector that was set by agreement with VASP.", "Without a U, r²SCAN can turn an insulating oxide or halide with moments into a metal.", "r²SCAN can give a metal moments that are too large, or that the real one lacks, and can choose the wrong order."], "values": {"plasma_frequency_eV": 2.17, "rms_fermi_velocity_1e5_m_per_s": 3.49, "resistivity_times_mean_free_path_1e-16_ohm_m2": 38.5, "lowest_plasma_frequency_eV": 0.52, "highest_plasma_frequency_eV": 3.27, "resistivity_times_mean_free_path_along_best_axis_1e-16_ohm_m2": 18.1, "resistivity_times_mean_free_path_along_worst_axis_1e-16_ohm_m2": 513}, "structure": {"cell": {"a": 3.85, "b": 3.886, "c": 11.681}, "sites": [["Ba", "2q", 0, 0, 0.3191], ["Sm", "1a", 0, 0, 0], ["Cu", "1h", 0.5, 0.5, 0.5], ["Cu", "2t", 0.5, 0.5, 0.1494], ["O", "1d", 0.5, 0, 0.5], ["O", "2r", 0, 0.5, 0.1271], ["O", "2s", 0.5, 0, 0.1269], ["O", "2t", 0.5, 0.5, 0.342]], "relaxed_in": "r²SCAN", "starting_structure": "a measured one from the Crystallography Open Database"}, "ground_state": {"method": "r²SCAN", "program": "our DFT code", "energy_above_hull_meV_per_atom": 3, "magnetic_order_without_4f_moments": "antiferromagnetic"}, "notes_on_the_results": {"notes": ["The plasma frequency is 3.27 eV along b, 1.78 along a and 0.52 along c, with a root mean square of 2.17. On their own k-mesh, these sums have 0.20 states per eV and atom at the Fermi level.", "The resistivity times λ is 18.1 × 10⁻¹⁶ Ω m² along b, 48.3 along a and 513 along c, with a harmonic mean of 38.5."]}, "run_times": {"this_property": ["Our DFT code, r²SCAN single point with band energies, 5 runs (26 atoms, 243 k-points, spin-polarised): from 38 s (bands at 49 k-points) to 2.0 min (bands at 320 k-points) on 16 vCPUs (AMD EPYC), summing to 6.7 min.", "BoltzTraP2, band interpolation and Boltzmann transport, 3 runs (26 atoms, 16 bands): from 3 s (49 irreducible k-points) to 5 s (282 irreducible k-points) on 4 vCPUs (AMD EPYC), summing to 11 s.", "Together these used 1.8 vCPU-hours."]}}